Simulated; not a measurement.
{"formula": "Rb2Y2ZrS6", "space_group": "C2/m", "property": "refractive index and optical absorption", "method": {"name": "r²SCAN+rVV10 by independent particles, moved to HSE06's gap, without excitons, local fields, phonons or spin–orbit coupling", "program": "dft", "known_error": "In our tests on 54 crystals with direct gaps over 1.2 eV, it missed the refractive index measured below the gap by 3% on average, while Abbe numbers were about a quarter too high, and absorption near the edge was often only half the measured."}, "notes": ["The onsets share the error of HSE06's gap. In our tests on 150 semiconductors to which it gave 1 to 4 eV, HSE06 missed the measured gap by 0.3 eV on average, and was up to about 1 eV too narrow in ionic ones.", "Coordinates of k are in the reciprocal axes of the conventional cell.", "The remaining notes are on the crystal's structure and ground state.", "The gap in r²SCAN+rVV10 is typically 20 to 30% too narrow, by our tests."], "values": {"refractive_index_at_long_wavelengths": 2.22, "electronic_permittivity": 4.91, "refractive_index_at_589_nm": 2.35, "refractive_index_at_589_nm_by_polarisation": {"perpendicular to the ab plane": 2.22, "along a": 2.41, "along b": 2.42}, "birefringence_at_long_wavelengths": 0.152, "birefringence_at_589_nm": 0.205, "abbe_number": 11, "onset_of_direct_absorption_at_1_per_μm_eV": 3.5, "onset_above_band_gap_eV": 0.65, "onset_of_direct_absorption_at_10_per_μm_eV": 3.61, "direct_absorption_at_589_nm_per_μm": 0, "efficiency_of_an_ideal_solar_cell_0.5_μm_thick_by_direct_absorption_percent": 1.1}, "structure": {"cell": {"a": 6.792, "b": 11.694, "c": 8.086, "beta": 106.68}, "sites": [["Rb", "4g", 0, 0.1702, 0], ["Y", "4h", 0, 0.3335, 0.5], ["Zr", "2c", 0, 0, 0.5], ["S", "4i", 0.2519, 0, 0.3125], ["S", "8j", 0.2234, 0.1586, 0.6883]], "relaxed_in": "r²SCAN+rVV10", "starting_structure": "a calculated one from the Alexandria database"}, "ground_state": {"method": "r²SCAN+rVV10", "program": "dft", "energy_above_hull_meV_per_atom": 0, "magnetic_order": "none"}, "notes_on_the_results": {"notes": ["Every transition is moved up by 0.63 eV, which makes the least direct gap 3.19 eV, as in HSE06. The band gap in HSE06 is 2.85 eV, and without phonons nothing is absorbed between the two.", "The transition across r²SCAN+rVV10's least direct gap, at the zone-boundary point k = (0, 1, 0), is forbidden or nearly so: its Kane energy 2|p|²/m is under 0.01 eV. The first transition at that point whose mean Kane energy is 1 eV or more lies 0.45 eV higher.", "Direct absorption that is under 1 per μm, but can still matter in a thick piece, begins at the least direct gap of 3.19 eV.", "The polarisations' onsets lie close together: their spread, from where one reaches 1 per μm to where all do, is 0.04 eV.", "Up to 10 eV, the mean ε₂, smoothed by 0.1 eV, has peaks of 9.1 at 3.9 eV, 4.4 at 5.0 eV and 7.2 at 7.0 eV.", "Sunlight (AM1.5G) offers 2.8 mA/cm² above the band gap of 2.85 eV, of which a film 500 nm thick on a mirror, with no reflection at its front, absorbs 0.5 by direct transitions. With only the radiative loss of a perfect absorber with that gap, a film's efficiency would be 1.1%. With so indirect a gap a real film also absorbs with a phonon's help, as silicon does, and could be far more efficient."]}, "run_times": {"this_property": ["HSE06 single point with band energies (11 atoms, 30 k-points, bands at 4 k-points): 11 s on 16 vCPUs (AMD EPYC).", "r²SCAN+rVV10 single point with independent-particle optics (11 atoms, 63 k-points, 114 bands, k·p interpolation between the k-points): 44 s on 4 vCPUs (AMD EPYC).", "r²SCAN+rVV10 single point with independent-particle optics (11 atoms, 63 k-points, 1 k-point for the optics, 39 empty bands): 22 s on 4 vCPUs (AMD EPYC).", "Together these used 7.3 vCPU-minutes."]}}